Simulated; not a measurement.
{"formula": "YPt4In", "space_group": "F-43m", "property": "optical response and colour of a metal", "method": {"name": "r²SCAN", "program": "dft", "known_error": "In our tests on 21 metals, its reflectance near 633 nm missed the measured one by 4 percentage points in the median, but by 19 to 28 in copper, TiN and AuAl₂, and in an earlier test by 38 in VN."}, "notes": ["The spectrum is that of independent particles, without local fields or spin–orbit coupling. The free electrons' damping isn't calculated, but taken as 0.1 eV. The transitions between bands are smeared by 0.1 eV, and their lifetimes, which would smooth peaks and dips, are left out.", "A reflectance is a flat surface's at normal incidence, and the colour is that of its mirror reflection in daylight. They and ε are means over polarisations. The film is free-standing and has that mean ε, and the sunlight is AM1.5G. The sphere is far smaller than the wavelength, and a value for a range is a mean over photon energy. The dip is the lowest clear local minimum from 390 to 750 nm, and its place is only rough.", "The lowest plasmon is taken as the first energy at which ε₁ rises through zero with an ε₂ under 2, or under 5 if that zero is sharp. The strongest peak of energy loss can lie far higher. Over 8 eV ε₁ often grazes zero, so the plasmon can be many eV wide, and another zero could have counted. Its energy hasn't been tested against measurement."], "values": {"unscreened_plasma_energy_of_free_electrons_eV": 3.62, "lowest_plasmon_eV": 12.85, "interband_onset_eV": null, "reflectance_percent": {"450 nm": 58, "550 nm": 61, "633 nm": 55, "650 nm": 54}, "permittivity_at_633_nm": {"ε1": 8.5, "ε2": 27}, "dip_in_reflectance": {"wavelength_nm": 700, "reflectance_percent": 52}, "interband_ε2": {"0.5 eV": 89, "0.75 eV": 35, "1 eV": 29, "1.25 eV": 27, "1.5 eV": 28, "2 eV": 27, "3 eV": 14, "5 eV": 7.0}, "colour_CIELAB": {"L*": 82, "a*": -6, "b*": 2, "C*": 6}, "sunlight_absorbed_by_an_opaque_piece_percent": 42, "daylight_through_a_10_nm_film_percent": 14, "absorption_of_a_small_sphere_in_water_um2_per_um3": {"400 to 700 nm": 13, "700 to 1350 nm": 4.6}, "mean_interband_ε2_from_800_to_2500_nm": 38}, "structure": {"cell": {"a": 7.588}, "sites": [["Y", "4a", 0, 0, 0], ["Pt", "16e", 0.6246, 0.6246, 0.6246], ["In", "4c", 0.25, 0.25, 0.25]], "relaxed_in": "r²SCAN", "starting_structure": "a calculated one from the Alexandria database"}, "ground_state": {"method": "r²SCAN", "program": "dft", "energy_above_hull_meV_per_atom": 42, "magnetic_order": "none"}, "notes_on_the_results": {"notes": ["The mean ε₁ first rises through zero at 0.38 eV, but with an ε₂ of 82 that is too damped to count as a plasmon. The lowest zero that is sharp, or has little loss, is the plasmon at 12.85 eV.", "Up to 8 eV, the mean ε₂ of the transitions between bands has local peaks of 92 at 0.5 eV and 32 at 2.2 eV. It is already over 1 at 0.3 eV, the lowest energy that is looked at, so no onset is given. A clear window, in which it stays under 1 just above the plasmon, is looked for only where the plasmon lies under 5 eV.", "The absorption of a small sphere of it in water has no strong, clear peak between 0.5 and 5 eV, but rises to 73 μm² per μm³ by 5 eV. The sphere's plasmon needs ε₁ near −3.5 and a small ε₂."]}, "run_times": {"this_property": ["r²SCAN single point with independent-particle optics (6 atoms, 8×8×8 k-mesh, 107 bands, k·p interpolation between the k-points): 52 s on 4 vCPUs (Intel Xeon)."]}}